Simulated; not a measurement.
{"formula": "CuSbS2", "space_group": "Pnma", "property": "relaxed structure and ground state", "method": {"name": "vdW-DF-cx", "program": "VASP 6.6.1", "in_general": "The crystal is relaxed with density functional theory in VASP, a plane-wave PAW code, using vdW-DF-cx, a nonlocal van der Waals functional, with spin. DFT starts from a learned potential's guess (PET-MAD or PET-OMat) where that lies near the starting structure, and from the starting structure too where the guess goes far. A few collinear magnetic orders are tried wherever a moment survives, and the relaxation keeps the starting symmetry unless such an order lowers it. All this is at 0 K, for perfectly ordered crystals, without zero-point energy, spin–orbit coupling or a Hubbard U. VASP gives the energies, forces and stresses, and our own optimiser moves the atoms and the cell, with the stress corrected for the finite cutoff."}, "values": {"volume_Å3_per_atom": 20.29, "density_g_per_cm3": 5.1, "formation_energy_eV_per_atom": -0.29, "band_gap_eV": 0.68, "least_direct_gap_eV": 0.95, "magnetic_order": "none"}, "structure": {"cell": {"a": 6.032, "b": 3.778, "c": 14.243}, "sites": [["Cu", "4c", 0.2472, 0.25, 0.1723], ["Sb", "4c", 0.2779, 0.25, 0.9411], ["S", "4c", 0.1236, 0.25, 0.3231], ["S", "4c", 0.3761, 0.25, 0.5961]], "relaxed_in": "vdW-DF-cx", "starting_structure": "a measured one from the Crystallography Open Database", "before_relaxation": {"space_group": "Pnma", "cell": {"a": 6.016, "b": 3.797, "c": 14.499}, "sites": [["Cu", "4c", 0.2463, 0.25, 0.1721], ["Sb", "4c", 0.2755, 0.25, 0.9364], ["S", "4c", 0.131, 0.25, 0.3213], ["S", "4c", 0.376, 0.25, 0.596]]}}, "measured": ["Measured at an unlisted temperature: a = 6.016 Å, b = 3.797 Å and c = 14.499 Å (Razmara et al., Mineralogical Magazine, 1997; COD 9009503). The relaxed volume is 2.0% smaller. In the measured cell, the relaxed fractional coordinates put every atom within 0.07 Å of its measured place."], "notes_on_the_results": {"notes": ["Relaxed CuSbS₂: space group Pnma, 16 atoms in the primitive cell, 20.29 Å³ per atom, 5.10 g/cm³", "Neighbours: Cu has 4 S (2 at 2.27 and 2 at 2.30 Å) [CuS₄ tetrahedron]. Sb has 5 S (1 at 2.48, 2 at 2.60 and 2 at 3.05 Å) [1 more S at 3.65 Å]. S1 has 2 Cu at 2.27 Å (111° apart) and 2 Sb at 2.60 Å. S2 has 2 Cu at 2.30 Å and 3 Sb (1 at 2.48 and 2 at 3.05 Å). The shortest Cu–Sb distance is 3.30 Å, Sb–Sb 3.68 Å and Cu–Cu 3.74 Å.", "The strongest bonds, judged by their lengths, form layers, but the longer bonds between those, of which the shortest is Sb–S at 3.05 Å, add up to enough for the network to count as three-dimensional. They wouldn't if all were about 0.1 Å longer, so calling it three-dimensional says little about how firmly the layers hold.", "Formation energy: −0.290 eV per atom, from fcc Cu (space group Fm-3m), rhombohedral Sb (space group R-3m) and orthorhombic S₈ (space group Fddd).", "Magnetism: no moments survive from a start with parallel spins.", "Band gap (vdW-DF-cx): 0.68 eV, indirect, from Γ to a point near k = (0.49, 0.47, 0.48). The least direct gap is 0.95 eV, at a point near k = (0.14, 0, 0). Here k is in the reciprocal axes of the conventional cell."]}, "run_times": {"this_calculation": ["VASP, vdW-DF-cx single point, 2 runs (16 atoms): 78 s (16 k-points, spin-polarised, light settings) and 2.1 min (96 k-points) on 32 vCPUs (AMD EPYC).", "The learned potential PET-OMat, finite-difference Hessian to precondition DFT's relaxation, 2 runs (16 atoms): 10 to 11 s each on 4 vCPUs (AMD EPYC).", "VASP, vdW-DF-cx relaxation, 2 runs (16 atoms): 4.3 min (72 k-points, 3 steps) and 6.6 min (30 k-points, 6 steps) on 32 vCPUs.", "VASP, vdW-DF-cx single point with band energies (16 atoms, 72 k-points, bands at 178 k-points): 7.7 min on 32 vCPUs (Intel Xeon).", "Together these used 12 vCPU-hours."]}}